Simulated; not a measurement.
{"formula": "CeHf3O8", "space_group": "P-1", "property": "point defect", "of": {"defect": "Y on Ce's site"}, "method": {"name": "r²SCAN supercell at one k-point, searched from several starting structures in PBEsol, corrected for its size, and set against HSE06's band edges", "program": "VASP 6.6.1, with our DFT code for the band edges and the permittivity, and pydefect 0.10.1 for the correction", "known_error": "Twenty-four acceptors' levels were 0.26 eV from measured ones on average, and mostly too deep, and localised holes were up to 0.8 eV too deep; formation energies were 0.5 eV off for Schottky and Frenkel pairs, nearly all in halides, and a like calculation of neutral oxygen vacancies was 0.8 eV off."}, "notes": ["Charges from +1 to −1 were calculated, in a supercell of 96 atoms whose images lie 10.9 Å apart. There, at one mean-value k-point, away from Γ, VASP relaxed ten defect structures with PBEsol, and then, with r²SCAN, the best at each charge that the defect held. A relaxation stops, often at its first step in the second functional, once it is predicted to gain under 4 meV more in the first or 8 meV in the second, and that gain is counted. One that runs out of steps may have up to 50 meV left. The size correction (after Kumagai and Oba) uses a static permittivity of 20 to 31 by axis.", "The remaining notes are on the crystal's structure and ground state.", "The gap in r²SCAN is typically 20 to 30% too narrow, by our tests."], "caution": "Some of these results are doubtful; see the notes after them.", "values": {"host_band_gap_eV": 3.92, "stable_charges": [1, 0, -1], "transition_levels": [{"charges": "+1/0", "above_valence_band_eV": null, "below_conduction_band_eV": null}, {"charges": "0/-1", "above_valence_band_eV": 0.94, "below_conduction_band_eV": 2.99, "kind": "hole localised at the defect"}], "formation_energy_with_fermi_level_at_valence_band_top_eV": {"+1": 1.04, "0": 1.08, "-1": 2.01}, "formation_energy_with_fermi_level_in_mid_gap_eV": 0.05, "growth_for_these_energies": {"favours_the_defect": "most", "chemical_potentials_from_elements_at_0_K_eV": {"Y": -8.29, "Ce": -8.95}, "in_equilibrium_with": ["the phases into which the crystal would decompose, in its place", "O₂ gas at 1000 K and 1 bar", "solid CeO₂ from the Materials Project", "solid HfO₂ from the Materials Project", "solid Y₂Hf₄O₁₁ from our own calculations"]}, "unpaired_electrons": {"+1": 0, "0": 1, "-1": 0}, "capture_of_a_carrier": {"charge_before": 0, "captures": "electron", "zero_phonon_line_eV": 2.99, "relaxation_energy_eV": 0.95, "mean_phonon_energy_meV": 46, "huang_rhys_factor": 20.3, "classical_barrier_to_nonradiative_capture_eV": 1.1, "emission_peak_if_radiative_eV": 2.04, "emission_width_at_300_K_eV": 0.58}}, "structure": {"cell": {"a": 5.239, "b": 5.429, "c": 10.404, "alpha": 89.47, "beta": 88.98, "gamma": 82.34}, "sites": [["Ce", "2i", 0.2369, 0.2131, 0.2633], ["Hf", "2i", 0.2225, 0.7101, 0.4822], ["Hf", "2i", 0.2289, 0.2222, 0.7698], ["Hf", "2i", 0.2333, 0.7095, 0.9865], ["O", "2i", 0.0119, 0.4838, 0.1216], ["O", "2i", 0.0455, 0.9601, 0.1212], ["O", "2i", 0.0505, 0.465, 0.6238], ["O", "2i", 0.065, 0.9808, 0.6203], ["O", "2i", 0.4281, 0.9067, 0.8629], ["O", "2i", 0.4434, 0.8539, 0.3464], ["O", "2i", 0.4483, 0.3687, 0.4094], ["O", "2i", 0.4683, 0.3985, 0.8906]], "relaxed_in": "r²SCAN", "starting_structure": "an ordered model of a disordered alloy, made by putting other elements into a structure from the Materials Project or the Crystallography Open Database and relaxing it with the learned potential PET-OMat"}, "ground_state": {"method": "r²SCAN", "program": "our DFT code", "energy_above_hull_meV_per_atom": 62, "magnetic_order": "none"}, "notes_on_the_results": {"notes": ["Aligned by the mean electrostatic potential, HSE06's valence-band top lies 0.66 eV below r²SCAN's, and its conduction-band bottom 0.93 eV above r²SCAN's, whose gap is 2.34 eV with the supercell's settings. These values leave out spin–orbit coupling, which narrows the ground state's gap by 0.09 eV. Unless it is said below, a deep level stays put while those edges move, so its depth changes by that edge's shift.", "The level (+1/0) isn't settled, since if the localised hole comes out too deep, it comes out too near the valence band. The crossing (+1/−1) doesn't depend on that, and lies 0.49 eV above the valence-band top. At the level (0/−1) the hole is localised on a single O (one with 2 Hf and 1 Y neighbours). Its energy is taken from the orbital that it empties, in the distorted cell with that orbital filled, since r²SCAN would spread it out, and moves with the valence-band top from r²SCAN to HSE06.", "At a charge of −1, it has 7 O at 2.18 to 2.42 Å, where Ce had 7 O at 2.14 to 2.44 Å. At a charge of +1, it has 6 O at 2.15 to 2.33 Å, where Ce had 7 O at 2.14 to 2.44 Å (of which 1 O is now 2.88 Å away), and lies 0.4 Å off the site, and one O atom has moved 1.2 Å off its site, and two O have formed a bond of 1.51 Å. At a charge of 0 the defect has the localised hole. 66% of its orbital is on one O, with 10% on another O nearby. The first O's 2 bonds to Hf, of 2.01 to 2.13 Å, lengthen by 0.13 Å, and its bond to Y, of 2.18 Å, lengthens by 0.08 Å.", "These energies put the crystal 62 meV per atom above its competing phases of other formulas, so it is taken as level with them, which narrows the chemical potentials' range or fixes them.", "At a charge of 0 the defect can capture an electron from the conduction-band bottom, which frees 2.99 eV. The atoms then move, by 2.9 amu^½ Å in mass-weighted distance, and give 0.95 eV to phonons, so the emission peaks at 2.04 eV. Of that relaxation, 0.27 eV is the correction for the cell's size, mostly for the ions' polarisation beyond it. The motion and its forces are only those within the cell. By the forces that set off that motion, the phonons' mean energy is 46 meV, and so the Huang–Rhys factor is 20. That makes the band 0.49 eV wide at half its height in the cold, and 0.58 eV at 300 K. The two states' parabolas cross 1.1 eV up, which is the classical barrier to capture without light. Any error in HSE06's gap passes into these energies. Stiff modes rule the phonons' mean energy, so the Huang–Rhys factor is a lower bound. The electron is taken from its band's edge, though by this method it first traps itself in this crystal, by 0.67 eV, which would lower the zero-phonon line by as much. In our tests in GaN, this method's emission peaks were 0.15 to 0.9 eV too low.", "Much of the conduction-band bottom lies on Ce, whose 4f levels r²SCAN misplaces, so the defect's levels are less sure than usual.", "By this method a hole also traps itself in the perfect crystal, by 0.51 eV, so no more than the rest of its depth binds it to the defect.", "These numbers aren't settled, and are only for information. Counted from the valence-band top, the runs put the level (+1/0) at 0.04 eV.", "O₂ is taken as no richer than at 1000 K and 1 bar, and all else is at 0 K. With the Fermi level less than 1.91 eV below the conduction-band bottom its energy is below zero, so it would form until it had pushed the Fermi level back. No growth is in equilibrium with so unstable a crystal. Its own atoms' chemical potentials are on average 0.06 eV higher than those that are used, and one element's may be many times that, which would shift the formation energies, but not the levels.", "This Y has no valence electron left to give once the defect's charge is −1, so at +1 the further holes are on the host's atoms. Only the nearest neighbours are listed, so longer bonds may be left out. Where Y has a partly filled d shell, its levels are less sure, since r²SCAN misplaces such a shell. HSE06 often makes so wide a gap too narrow, by a few tenths of an eV or, in the widest, by over 2 eV, so levels may lie further from one edge or both than is given, and one just inside the true gap may be missed. The edges' error also passes into the formation energies of charged states, and of those with a shallow or localised carrier."]}, "run_times": {"this_property": ["Our DFT code, r²SCAN single point (24 atoms, 40 k-points): 22 s on 4 vCPUs (AMD EPYC 9R45).", "Our DFT code, HSE06 single point with band energies (24 atoms, 50 k-points, bands at 3 k-points): 9.1 min on 16 vCPUs (AMD EPYC).", "Our DFT code, r²SCAN single point with band energies (24 atoms, 64 k-points, bands at 4 k-points): 18 s on 16 vCPUs (AMD EPYC).", "Our DFT code, r²SCAN DFPT Γ-point phonons, permittivity and Born charges with their ground state (24 atoms, 50 k-points, 72-point k-mesh for the field's response in a reduced basis): 28 min on 16 vCPUs (AMD EPYC).", "pydefect, finite-size charge corrections, 19 runs: 2 to 4 s each on 4 vCPUs, summing to 50 s.", "Its runs, timed or not, include those on the perfect crystal, and any on an element, but not those behind its hull of competing phases."]}}